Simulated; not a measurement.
{"formula": "Zn2Si2As3P", "space_group": "C2", "property": "point defect", "of": {"defect": "O on As's site", "site": ["As", "2a", 0, 0.2726, 0]}, "method": {"name": "HSE06 supercell at one k-point, with the atoms held where r²SCAN left them after a search in PBEsol, and corrected for its size", "program": "VASP 6.6.1, with our DFT code for the band gap and the permittivities, and pydefect 0.10.1 for the correction", "known_error": "Twenty donors' levels were 0.13 eV from measured ones on average, but the eight deeper than 0.1 eV were 0.3 off and the worst 1.2."}, "notes": ["Only the nearest neighbours are listed, so longer bonds may be left out.", "The remaining notes are on the crystal's structure and ground state.", "The gap in r²SCAN is typically 20 to 30% too narrow, by our tests."], "values": {"host_band_gap_eV": 1.79, "stable_charges": [1, -1], "transition_levels": [{"charges": "+1/-1", "above_valence_band_eV": 1.25, "below_conduction_band_eV": 0.54}]}, "structure": {"cell": {"a": 12.112, "b": 5.557, "c": 5.537, "beta": 116.85}, "sites": [["Zn", "4c", 0.1212, 0, 0.8621], ["Si", "4c", 0.1232, 0.514, 0.3786], ["As", "2a", 0, 0.2726, 0], ["As", "4c", 0.2499, 0.7599, 0.2611], ["P", "2b", 0, 0.74, 0.5]], "relaxed_in": "r²SCAN", "starting_structure": "a calculated one from the Materials Project"}, "ground_state": {"method": "r²SCAN", "program": "our DFT code", "energy_above_hull_meV_per_atom": 4, "magnetic_order": "none"}, "notes_on_the_results": {"notes": ["Charges from +1 to −1 were calculated, in a supercell of 48 atoms whose images lie 10.3 Å apart. There, at one mean-value k-point, away from Γ, VASP relaxed ten defect structures with PBEsol, and then, with r²SCAN, the best at each charge that the defect held. A relaxation stops, often at its first step in the second functional, once it is predicted to gain under 4 meV more in the first or 8 meV in the second, and that gain is counted. One that runs out of steps may have up to 50 meV left. The size correction (after Kumagai and Oba) uses a static permittivity of 12.2 to 12.3 by axis. Of two sites it is on the one that is lowest at a charge of +1, by 0.09 eV in PBEsol. Its other charges were started only there, and on another site its levels may differ.", "VASP then ran HSE06 on three of the defect's structures and on the perfect cell, with the atoms held. Those are the states that were stable in r²SCAN or might become so, and the hybrid hasn't tested any other charge. The valence-band top is the perfect cell's highest level, moved by r²SCAN's step from its k-point to the true top, and the gap of 1.8 eV is HSE06's by our DFT code.", "As the Fermi level rises through the gap, the defect's charge goes from +1 to −1. (+1/−1) lies 1.25 eV above the valence-band top and 0.54 eV below the conduction-band bottom. It takes more than one electron at once (negative U), and there the charge 0 lies 0.42 eV higher.", "Counting from the valence-band top, the study from r²SCAN's energies, in the same gap, has (+1/−1) at 1.18 eV.", "At a charge of +1, it has 2 Si at 1.70 Å, where As had 2 Si at 2.37 Å and 2 Zn at 2.46 Å (of which 2 Zn are now 3.47 to 3.51 Å away), and lies 0.9 Å off the site. At a charge of −1, it has 1 Si at 1.63 Å and 2 Zn at 2.04 to 2.25 Å, where As had 2 Si at 2.37 Å and 2 Zn at 2.46 Å (of which 1 Si is now 3.02 Å away), and lies 0.9 Å off the site, and one Zn atom has moved 0.9 Å towards the defect's site."]}, "run_times": {"this_property": ["Our DFT code, r²SCAN single point (8 atoms, 60 k-points): 9 s on 4 vCPUs (AMD EPYC).", "Our DFT code, HSE06 single point with band energies (8 atoms, 5×5×5 k-mesh, bands at 3 k-points): 1.8 min on 16 vCPUs (AMD EPYC).", "Our DFT code, r²SCAN single point with band energies (8 atoms, 135 k-points, bands at 4 k-points): 13 s on 4 vCPUs (AMD EPYC).", "Our DFT code, r²SCAN DFPT Γ-point phonons, permittivity and Born charges with their ground state (8 atoms, 128 k-points, 9×9×9 k-mesh for the density and further k-points of its own for the field's response): 88 s on 16 vCPUs (AMD EPYC).", "pydefect, finite-size charge corrections, 14 runs: 2 to 4 s each on 4 vCPUs, summing to 33 s.", "Its runs, timed or not, include those on the perfect crystal, and the semilocal search for the defect's structures."]}}